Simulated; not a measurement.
{"formula": "Mg12InSn3", "space_group": "P4/mmm", "property": "optical response and colour of a metal", "method": {"name": "r²SCAN", "program": "dft", "known_error": "In our tests on 21 metals, its reflectance near 633 nm missed the measured one by 4 percentage points in the median, but by 19 to 28 in copper, TiN and AuAl₂, and in an earlier test by 38 in VN."}, "notes": ["The spectrum is that of independent particles, without local fields or spin–orbit coupling. The free electrons' damping isn't calculated, but taken as 0.1 eV. The transitions between bands are smeared by 0.1 eV, and their lifetimes, which would smooth peaks and dips, are left out.", "A reflectance is a flat surface's at normal incidence, and the colour is that of its mirror reflection in daylight. They and ε are means over polarisations. The film is free-standing and has that mean ε, and the sunlight is AM1.5G. The sphere is far smaller than the wavelength, and a value for a range is a mean over photon energy. The dip is the lowest clear local minimum from 390 to 750 nm, and its place is only rough.", "The lowest plasmon is taken as the first energy at which ε₁ rises through zero with an ε₂ under 2, or under 5 if that zero is sharp. The strongest peak of energy loss can lie far higher. Over 8 eV ε₁ often grazes zero, so the plasmon can be many eV wide, and another zero could have counted. Its energy hasn't been tested against measurement."], "structure": {"cell": {"a": 4.451, "c": 17.875}, "sites": [["Mg", "1a", 0, 0, 0], ["Mg", "1b", 0, 0, 0.5], ["Mg", "2g", 0, 0, 0.2504], ["Mg", "4i", 0, 0.5, 0.1246], ["Mg", "4i", 0, 0.5, 0.3752], ["In", "1c", 0.5, 0.5, 0], ["Sn", "1d", 0.5, 0.5, 0.5], ["Sn", "2h", 0.5, 0.5, 0.25]], "relaxed_in": "r²SCAN", "starting_structure": "a calculated one from the Alexandria database"}, "values": {"unscreened_plasma_energy_of_free_electrons_eV": 6.41, "least_unscreened_plasma_energy_over_polarisations_eV": 6.11, "polarisation_of_plasmon_and_onset": "none, as they are those of the mean ε", "lowest_plasmon_eV": 12.17, "interband_onset_eV": null, "reflectance_percent": {"450 nm": 76, "550 nm": 77, "633 nm": 74, "650 nm": 72}, "permittivity_at_633_nm": {"ε1": -22, "ε2": 44}, "dip_in_reflectance": {"wavelength_nm": 740, "reflectance_percent": 63}, "interband_ε2": {"0.5 eV": 43, "0.75 eV": 18, "1 eV": 23, "1.25 eV": 47, "1.5 eV": 30, "2 eV": 40, "3 eV": 12, "5 eV": 1.7}, "plasmonic_quality_−ε1/ε2_at_633_nm": 0.49, "colour_CIELAB": {"L*": 90, "a*": -1, "b*": 1, "C*": 1}, "sunlight_absorbed_by_an_opaque_piece_percent": 26, "daylight_through_a_10_nm_film_percent": 12, "width_of_hyperbolic_range_eV": 0.0, "absorption_of_a_small_sphere_in_water_um2_per_um3": {"400 to 700 nm": 7.8, "700 to 1350 nm": 3.8}, "mean_interband_ε2_from_800_to_2500_nm": 30}, "ground_state": {"method": "r²SCAN", "program": "dft", "energy_above_hull_meV_per_atom": 40, "magnetic_order": "none"}, "notes_on_the_results": {"notes": ["The free electrons' plasma energy is 6.41 eV (6.6 across c and 6.1 along c). With the transitions between bands, the lowest plasmon lies at 12.17 eV, where the mean ε₁ rises through zero and ε₂, with the free electrons' part, is 0.10.", "Up to 8 eV, the mean ε₂ of the transitions between bands has local peaks of 47 at 1.3 eV and 47 at 1.9 eV. It is already over 1 at 0.3 eV, the lowest energy that is looked at, so no onset is given. A clear window, in which it stays under 1 just above the plasmon, is looked for only where the plasmon lies under 5 eV.", "At 633 nm, depending on the polarisation, it reflects 73% across c and 78% along c, a contrast of 5 points.", "Between 0.5 and 5 eV, a small sphere of it in water absorbs with its most prominent peak at 1.61 eV, where its cross-section for each volume is 5.8 μm² per μm³ and ε is −7.1 + 27i for the polarisation that absorbs most. By 5 eV that cross-section has risen further, to 102. The sphere's plasmon needs ε₁ near −3.5 and a small ε₂.", "From 1.71 eV to 1.80 eV, ε₁ is negative for one polarisation and positive for another. But to count as hyperbolic it has to be larger in size than ε₂ in both, and no such range is 0.05 eV wide. Within that stretch it comes nearest at 1.76 eV, where ε is 1.2 + 37i across c and −8.6 + 51i along c."]}, "run_times": {"this_property": ["r²SCAN single point with independent-particle optics (16 atoms, 196 k-points, 98-point k-mesh for the optics, 192 bands, k·p interpolation between the k-points): 3.2 min on 4 vCPUs (AMD EPYC)."]}}